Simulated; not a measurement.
{"formula": "La3Si2", "space_group": "P4/mbm", "property": "orbital make-up of the electronic states", "method": {"name": "r²SCAN, with Löwdin's projections of the states", "program": "our DFT code", "known_error": "In our tests on 61 crystals, our DFT code and VASP agreed within 0.05 eV on a centre and 1 point on a share nine times in ten, but another choice of orbitals often changes a share by 10 to 60% of itself, and typically moves a centre by 0.1 eV, or by 0.3 for an early metal's d and 0.7 for a metal's p."}, "notes": ["Our DFT code projects the states on free atoms' orbitals, made orthogonal by Löwdin's method, and our own script averages over energy, so counts and shares are approximate.", "A shell's centre is the mean energy of the middle 80% of its filled states, over all its element's atoms, and its marks are the means around their 10% and 90% points. Its count includes its share of the bonds, so a formally empty shell has one too.", "Energies are from the Fermi level, and states are counted down to −12 eV, or −17 for La 5d and Si 3p. A shell may have gaps between its marks, so its centre is a mean and needn't be a level. Weight in a distant band can pull a mark far out, and the centre too.", "Densities of states are of both spins, and are converged to about 5%, except beside narrow peaks and in dips. Those at the Fermi level are averaged over about 0.1 eV, so beside a steep edge they take in its tail.", "The rest of the states lies in shells that aren't named, such as most elements' outer s, or in no orbital, as between the atoms. Most metals' empty p shells aren't projected on, so their neighbours' counts and shares take in part of that weight.", "The d shell of La is wide enough to take in part of the neighbours' states, so its weight in the filled states and at the Fermi level can be too high.", "The f shell of La is empty in the free atom, so its count is mixed in from other states, and its weight in the filled states and at the Fermi level depends much on the projection."], "caution": "The crystal's structure or ground state is in some doubt; see the notes after the results.", "structure": {"cell": {"a": 7.954, "c": 4.47}, "sites": [["La", "2a", 0, 0, 0], ["La", "4h", 0.1763, 0.6763, 0.5], ["Si", "4g", 0.3914, 0.8914, 0]], "relaxed_in": "r²SCAN", "starting_structure": "a calculated one from the Materials Project"}, "values": {"filled_shells": {"La 5d": {"electrons_per_atom": 2.2, "centre_eV": -1.52, "lower_mark_eV": -5.4, "upper_mark_eV": -0.2}, "La 4f": {"electrons_per_atom": 0.1, "centre_eV": -1.16, "lower_mark_eV": -3.7, "upper_mark_eV": -0.2}, "Si 3p": {"electrons_per_atom": 2.9, "centre_eV": -1.97, "lower_mark_eV": -4.3, "upper_mark_eV": -0.7}}, "states_at_the_fermi_level_per_eV_per_atom": 0.8, "mean_states_per_eV_per_atom_in_ranges_from_the_fermi_level": {"−1.5 to 0 eV": 0.87, "−0.3 to 0 eV": 0.8, "0 to 0.3 eV": 0.89, "0 to 1.5 eV": 0.87}, "shares_at_the_fermi_level_percent": {"La 5d": 76, "Si 3p": 11, "La 4f": 5, "the rest": 8}, "states_at_the_fermi_level_per_eV_per_atom_of_its_element": {"La 5d": 1.01, "La 4f": 0.072, "Si 3p": 0.22}}, "ground_state": {"method": "r²SCAN", "program": "our DFT code", "energy_above_hull_meV_per_atom": 12, "magnetic_order": "ferromagnetic", "kind_of_order_is_decided_in_this_method": false}, "notes_on_the_results": {"notes": ["Within 1.5 eV of the Fermi level the density of states, per eV and atom and averaged over about 0.1 eV, is highest (1.22) at −1.30 eV. It stays above half of that from −2.53 to +0.88 eV. Within 1.5 eV of the Fermi level it is lowest (0.54) at +1.00 eV.", "The remaining notes are on the crystal's structure and ground state.", "The magnetic order is undecided, since the lowest states are too close to rank with confidence. DFT often gives a metal weak moments that the real one lacks, so this one's may not be real."]}, "run_times": {"this_property": ["Our DFT code, r²SCAN single point with density of states, 2 runs (10 atoms, 1,215-point k-mesh for the density of states, spin-polarised): 53 s (200 k-points) and 1.9 min (588 k-points) on 16 vCPUs (Intel Xeon)."]}}